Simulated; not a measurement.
{"formula": "Zn5Te4S", "space_group": "Imm2", "property": "point defect", "of": {"defect": "S on Te's site", "site": ["Te", "4d", 0, 0.3048, 0.2916]}, "method": {"name": "r²SCAN+rVV10 supercell at one k-point, searched from several starting structures in PBEsol, corrected for its size, and set against HSE06's band edges", "program": "VASP 6.6.1, with our DFT code for the band edges and the permittivity, and pydefect 0.10.1 for the correction"}, "notes": ["Charges from +2 to −2 were calculated, in a supercell of 50 atoms whose images lie 10.3 Å apart. There, at one mean-value k-point, away from Γ, VASP relaxed 16 defect structures with PBEsol, and then, with r²SCAN+rVV10, the best at each charge that the defect held. A relaxation stops, often at its first step in the second functional, once it is predicted to gain under 4 meV more in the first or 8 meV in the second, and that gain is counted. One that runs out of steps may have up to 50 meV left. The size correction (after Kumagai and Oba) uses a static permittivity of 10.1 to 10.5 by axis. Of two sites it is on the one that is lowest at a charge of 0, by 0.04 eV in PBEsol. Its other charges were started only there, and on another site its levels may differ.", "An electron that might trap itself beside it wasn't sought. Only the nearest neighbours are listed, so longer bonds may be left out.", "The remaining notes are on the crystal's structure and ground state.", "The gap in r²SCAN+rVV10 is typically 20 to 30% too narrow, by our tests.", "With spin–orbit coupling a gap in r²SCAN+rVV10 is usually too narrow, so it needn't be nearer the real one than the gap without."], "caution": "Some of these results are doubtful; see the notes after them.", "values": {"stable_charges": null, "transition_levels": null, "formation_energy_with_fermi_level_at_valence_band_top_eV": null, "formation_energy_with_fermi_level_in_mid_gap_eV": null}, "structure": {"cell": {"a": 4.204, "b": 21.059, "c": 5.909}, "sites": [["Zn", "2a", 0, 0, 0], ["Zn", "4d", 0, 0.2007, 0.0522], ["Zn", "4d", 0, 0.4113, 0.0535], ["Te", "4d", 0, 0.0953, 0.2894], ["Te", "4d", 0, 0.3048, 0.2916], ["S", "2b", 0, 0.5, 0.2928]], "relaxed_in": "r²SCAN+rVV10", "starting_structure": "a calculated one, made by putting other elements into a structure from the Materials Project or the Crystallography Open Database and relaxing it with the learned potential PET-OMat"}, "ground_state": {"method": "r²SCAN+rVV10", "program": "our DFT code", "energy_above_hull_meV_per_atom": 30, "magnetic_order": "none"}, "notes_on_the_results": {"notes": ["The band edges are HSE06's, by our DFT code, 2.0 eV apart. Aligned by the mean electrostatic potential, HSE06's valence-band top lies 0.25 eV below r²SCAN+rVV10's, and its conduction-band bottom 0.25 eV above r²SCAN+rVV10's, whose gap is 1.46 eV with the supercell's settings. These values leave out spin–orbit coupling, which narrows the ground state's gap by 0.16 eV. Unless it is said below, a deep level stays put while those edges move, so its depth changes by that edge's shift.", "The defect's levels aren't settled, since at a charge of +2 the whole cell rearranged. Started from the same rearrangement, the perfect supercell gains nothing that matters in PBEsol, so the rearrangement is the defect's own, and reaches too far for this cell.", "The study goes on without counting those runs of the defect, so none of the numbers below is settled. That leaves no calculated state at a charge of +2, though one there may be stable. It may lie far lower, so any formation energy below may be far too high, and any charge beyond those that were calculated is a guess. The states that are counted give no level in the gap.", "At a charge of 0, it has 4 Zn at 2.36 to 2.42 Å, where Te had 4 Zn at 2.61 to 2.65 Å.", "Formation energy, not settled: 0.27 eV with the Fermi level in mid-gap (0.27 eV at the valence-band top and 0.27 eV at the conduction-band bottom), under the conditions of growth that favour the defect most, with chemical potentials, counted from the elements at 0 K, of −1.95 eV for S and −1.07 eV for Te, in equilibrium with solid ZnS from the Materials Project and solid ZnTe from the Materials Project. These energies put the crystal 30 meV per atom above its competing phases of other formulas, which is within the functional's error, so it is taken as level with them, which narrows the chemical potentials' range or fixes them.", "At a charge of +2 at least one starting structure didn't settle, or rearranged the whole cell, and is left out.", "These further numbers aren't settled. A state at a charge of +2 isn't counted, since the whole cell rearranged. If it is counted, then by r²SCAN+rVV10's own states, at +2 and 0, the uncounted state at a charge of +2 misses being stable by 2.48 eV."], "on_the_method": {"known_error": "This sort of defect wasn't checked systematically, but donors' levels deeper than 0.1 eV were 0.4 eV from measured ones on average, and anion vacancies' 0.6 eV; formation energies were 0.5 eV off for Schottky and Frenkel pairs, nearly all in halides, and a like calculation of neutral oxygen vacancies was 0.8 eV off."}}, "run_times": {"this_property": ["Our DFT code, r²SCAN single point, 2 runs (10 atoms): 11 s (40 k-points) and 23 s (200 k-points) on 4 vCPUs (AMD EPYC).", "Our DFT code, r²SCAN single point with band energies, 3 runs (10 atoms): from 10 s (40 k-points, bands at 8 k-points) to 23 s (40 k-points, bands at 60 k-points) on 4 vCPUs, summing to 46 s.", "Our DFT code, HSE06 single point with band energies (10 atoms, 48 k-points, bands at 1 k-point): 91 s on 16 vCPUs (AMD EPYC).", "Our DFT code, r²SCAN DFPT Γ-point phonons, permittivity and Born charges with their ground state (10 atoms, 64 k-points, 432-point k-mesh for the density and further k-points of its own for the field's response): 7.2 min on 4 vCPUs (Intel Xeon Platinum 8488C).", "pydefect, finite-size charge corrections, 13 runs: 2 to 3 s each on 4 vCPUs, summing to 30 s.", "Its runs, timed or not, include those on the perfect crystal, and any on an element, but not those behind its hull of competing phases."]}}